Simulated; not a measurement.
{"formula": "SrS2O7", "space_group": "P-1", "property": "large polarons", "method": {"name": "r²SCAN, by Fröhlich's model and Feynman's solution of it, from the band masses, the Born charges and the vibrations at Γ", "program": "dft", "known_error": "In our tests on six simple semiconductors and halides, the electrons' coupling lay within 20% of the value that follows from measurements in five (listed by Devreese, arXiv:cond-mat/0004497) and was half of it in CuCl (whose measured phonon we took from memory), and holes, edges of d or f bands and compounds of Pb, Bi or Po weren't tested."}, "notes": ["Masses are in electron masses, at the polar phonons' energy from each band edge, and α is the Fröhlich coupling. The model leaves out short-range forces, which can trap a carrier whatever its α.", "Here k is in the reciprocal vectors of the cell that is given.", "The remaining notes are on the crystal's structure and ground state.", "The gap in r²SCAN is typically 20 to 30% too narrow, by our tests."], "caution": "Some of these results are doubtful; see the notes after them.", "structure": {"cell": {"a": 5.542, "b": 7.751, "c": 9.45, "alpha": 93.94, "beta": 97.18, "gamma": 109.27}, "sites": [["Sr", "1a", 0, 0, 0], ["Sr", "1h", 0.5, 0.5, 0.5], ["S", "2i", 0.0018, 0.6485, 0.2661], ["S", "2i", 0.3262, 0.7289, 0.8148], ["O", "2i", 0.0764, 0.7949, 0.1769], ["O", "2i", 0.1439, 0.3187, 0.6245], ["O", "2i", 0.122, 0.8065, 0.8165], ["O", "2i", 0.2072, 0.5814, 0.3176], ["O", "2i", 0.2034, 0.5169, 0.8519], ["O", "2i", 0.407, 0.7169, 0.6756], ["O", "2i", 0.4637, 0.1958, 0.0665]], "relaxed_in": "r²SCAN", "starting_structure": "a guess, made by putting other elements into another crystal's structure, and relaxing or resizing it with learned potentials"}, "values": {"electron_frohlich_coupling": 4.87, "electron_polaron_binding_meV": 190, "electron_polaron_mass_m_e": 2.3, "hole_frohlich_coupling": null, "hole_polaron_binding_meV": null, "hole_polaron_mass_m_e": null, "mean_longitudinal_polar_phonon_meV": 36}, "ground_state": {"method": "r²SCAN", "program": "dft", "energy_above_hull_meV_per_atom": 16, "magnetic_order": "none"}, "notes_on_the_results": {"notes": ["ε∞ is 2.01 and ε₀ is 4.59, and 1/ε∞ − 1/ε₀, as a mean over directions, is 0.277. The longitudinal polar modes that screen most lie between 9 and 165 meV. One mean stands for them only roughly.", "Electrons, at Γ: the conductivity mass is 0.63, and α uses ⟨√m⟩² = 0.63. Summed over the polar modes, α is 4.87, and with a mean phonon of 36 meV the length √(ħ/2mω) is 12.9 Å. The polaron is bound by 190 meV, and its mass is 2.3.", "Holes, at the zone-boundary point k = (0, 0.5, 0): the conductivity mass is 13, and α uses ⟨√m⟩² = 19. Summed over the polar modes, α is 26.75, and with a mean phonon of 37 meV the length √(ħ/2mω) is 2.4 Å. The polaron is bound by 2880 meV, and its mass is 280000. With the band's anisotropy, the coupling is taken to add to the polaron's mass as α = 32.32 would in a round band. By direction and band, the masses run from about 8.0 to 91 or more, so one mass stands for them only roughly. The polaron's binding and mass are unsure, since so strongly coupled a carrier may well trap itself and hop, which a large polaron's model doesn't describe. None of these numbers for the holes counts as a value, since in r²SCAN another valley at the zone-boundary point k = (0.5, −0.5, 0), or a flat stretch of the band, lies within 0.05 eV of their edge, and the model leaves that out."]}, "run_times": {"this_property": ["r²SCAN DFPT Γ-point phonons, permittivity and Born charges with their ground state (20 atoms, 24 k-points, further k-points of its own for the field's response): 44 s on 16 vCPUs (AMD EPYC).", "r²SCAN single point with band energies, 5 runs (20 atoms, 24 k-points): from 8 s (bands at 44 k-points) to 17 s (bands at 189 k-points) on 16 vCPUs (AMD EPYC), summing to 61 s.", "Together these used 28 vCPU-minutes."]}}